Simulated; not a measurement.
{"formula": "Nb6InAl", "space_group": "Pm-3", "property": "orbital make-up of the electronic states", "method": {"name": "r²SCAN, with Löwdin's projections of the states", "program": "our DFT code", "known_error": "In our tests on 61 crystals, our DFT code and VASP agreed within 0.05 eV on a centre and 1 point on a share nine times in ten, but another choice of orbitals often changes a share by 10 to 60% of itself, and typically moves a centre by 0.1 eV, or by 0.3 for an early metal's d and 0.7 for a metal's p."}, "notes": ["Our DFT code projects the states on free atoms' orbitals, made orthogonal by Löwdin's method, and our own script averages over energy, so counts and shares are approximate.", "A shell's centre is the mean energy of the middle 80% of its filled states, over all its element's atoms, and its marks are the means around their 10% and 90% points. Its count includes its share of the bonds, so a formally empty shell has one too.", "Energies are from the Fermi level, and states are counted down to −17 eV. A shell may have gaps between its marks, so its centre is a mean and needn't be a level. Weight in a distant band can pull a mark far out, and the centre too.", "Densities of states are of both spins, and are converged to about 5%, except beside narrow peaks and in dips. Those at the Fermi level are averaged over about 0.1 eV, so beside a steep edge they take in its tail.", "The rest of the states lies in shells that aren't named, such as most elements' outer s, or in no orbital, as between the atoms. Most metals' empty p shells aren't projected on, so their neighbours' counts and shares take in part of that weight.", "These states are calculated without spin–orbit coupling, which would split In 5p."], "values": {"filled_shells": {"Nb 4d": {"electrons_per_atom": 4.3, "centre_eV": -1.8, "lower_mark_eV": -3.9, "upper_mark_eV": -0.3}, "In 5s": {"electrons_per_atom": 1.0, "centre_eV": -6.59, "lower_mark_eV": -7.4, "upper_mark_eV": -3.7}, "In 5p": {"electrons_per_atom": 2.3, "centre_eV": -2.62, "lower_mark_eV": -4.3, "upper_mark_eV": -0.8}, "Al 3p": {"electrons_per_atom": 2.2, "centre_eV": -2.51, "lower_mark_eV": -4.1, "upper_mark_eV": -0.8}}, "states_at_the_fermi_level_per_eV_per_atom": 1.37, "mean_states_per_eV_per_atom_in_ranges_from_the_fermi_level": {"−1.5 to 0 eV": 0.98, "−0.3 to 0 eV": 1.13, "0 to 0.3 eV": 1.41, "0 to 1.5 eV": 0.62}, "shares_at_the_fermi_level_percent": {"Nb 4d": 82, "In 5p": 4, "Al 3p": 4, "the rest": 9}, "states_at_the_fermi_level_per_eV_per_atom_of_its_element": {"Nb 4d": 1.51, "In 5s": 0.047, "In 5p": 0.45, "Al 3p": 0.44}}, "structure": {"cell": {"a": 5.245}, "sites": [["Nb", "6f", 0.2594, 0, 0.5], ["In", "1a", 0, 0, 0], ["Al", "1b", 0.5, 0.5, 0.5]], "relaxed_in": "r²SCAN", "starting_structure": "a calculated one, made by putting other elements into a structure from the Materials Project or the Crystallography Open Database and relaxing it with the learned potential PET-OMat"}, "ground_state": {"method": "r²SCAN", "program": "our DFT code", "energy_above_hull_meV_per_atom": 36, "magnetic_order": "none"}, "notes_on_the_results": {"notes": ["Within 1.5 eV of the Fermi level the density of states, per eV and atom and averaged over about 0.1 eV, is highest (1.61) at −0.45 eV. It stays above half of that from −0.62 to +0.28 eV. Within 1.5 eV of the Fermi level it is lowest (0.26) at +0.50 eV."]}, "run_times": {"this_property": ["Our DFT code, r²SCAN single point with density of states (8 atoms, 7×7×7 k-mesh, 13×13×13 k-mesh for the density of states): 21 s on 4 vCPUs (AMD EPYC)."]}}